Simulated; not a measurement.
{"formula": "FeAlB", "space_group": "Pmma", "property": "magnetic moments under pressure", "method": {"name": "r²SCAN, from cells of slightly less and more volume with the shape and atoms relaxed, at 0 K", "program": "dft", "known_error": "In our tests of r²SCAN on three strongly magnetic metals, the net moment's fall with pressure was within 12% of the measured one in two of them, but three times too small in YFe₂, and in 29 crystals whose d ln m/d ln V was 1 or more, another meta-GGA found no magnetic order in half, and typically differed by a factor of two in the rest."}, "notes": ["The remaining notes are on the crystal's structure and ground state.", "r²SCAN puts the magnetic metals Cr, Fe and Co too low in energy beside many of their compounds, so one that has been made can seem unstable, most of all where that element is among its competing phases.", "r²SCAN can give a metal moments that are too large, or that the real one lacks, and can choose the wrong order."], "caution": "Some of these results are doubtful; see the notes after them.", "structure": {"cell": {"a": 9.947, "b": 3.045, "c": 5.765}, "sites": [["Fe", "2e", 0.25, 0, 0.184], ["Fe", "4i", 0.1201, 0, 0.5727], ["Al", "2f", 0.25, 0.5, 0.8455], ["Al", "4j", 0.0522, 0.5, 0.2408], ["B", "2f", 0.25, 0.5, 0.4432], ["B", "4i", 0.0814, 0, 0.9455]], "relaxed_in": "r²SCAN", "starting_structure": "a calculated one from the Alexandria database"}, "values": {"log_moment_slope_with_log_volume": 3.5, "hydrostatic_bulk_modulus_GPa": 183}, "ground_state": {"method": "r²SCAN", "program": "dft", "energy_above_hull_meV_per_atom": 135, "magnetic_order": "ferrimagnetic"}, "notes_on_the_results": {"notes": ["With 2% less and more volume (steps of 0.02 in ln V), and the shape and atoms relaxed, in the same magnetic order, the pressure changes by +3.82 and −3.50 GPa, which is a bulk modulus of 183 GPa. Each 1% of volume changes a by 0.24%, b by 0.53% and c by 0.23%.", "The integral of the spin density's size, which is 0.53 μB per atom, changes by −7.03% when squeezed and by +6.95% when stretched, so d ln m/d ln V is 3.50. The net moment changes by −0.024 and +0.018 μB per formula unit.", "Its elastic constants give a hydrostatic bulk modulus of 170 GPa instead, so the modulus and any slopes are rough."]}, "run_times": {"this_property": ["r²SCAN relaxation in a fixed cell, 8 runs (18 atoms, 504 k-points, spin-polarised): from 30 s to 55 s (both of those: 4 steps) on 16 vCPUs (AMD EPYC), summing to 5.3 min."]}}